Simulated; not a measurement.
{"formula": "BeSeO3·H2O", "space_group": "P2_12_12_1", "property": "point defect", "of": {"defect": "interstitial O"}, "method": {"name": "r²SCAN supercell at one k-point, searched from several starting structures in PBEsol, corrected for its size, and set against HSE06's band edges", "program": "VASP 6.6.1, with our DFT code for the band edges and the permittivity, and pydefect 0.10.1 for the correction"}, "notes": ["Charges from 0 to −2 were calculated, in a supercell of 128 atoms whose images lie 11.2 Å apart. There, at one mean-value k-point, away from Γ, VASP relaxed nine defect structures with PBEsol, and then, with r²SCAN, the best at each charge that the defect held. A relaxation stops, often at its first step in the second functional, once it is predicted to gain under 4 meV more in the first or 8 meV in the second, and that gain is counted. One that runs out of steps may have up to 50 meV left. The size correction (after Kumagai and Oba) uses a static permittivity of 4.4 to 6.1 by axis.", "Only its likeliest places were calculated, so a lower one may have been missed. Only the nearest neighbours are listed, so longer bonds may be left out. HSE06 often makes so wide a gap too narrow, by a few tenths of an eV or, in the widest, by over 2 eV, so levels may lie further from one edge or both than is given, and one just inside the true gap may be missed. The edges' error also passes into the formation energies of charged states, and of those with a shallow or localised carrier.", "The remaining notes are on the crystal's structure and ground state.", "The gap in r²SCAN is typically 20 to 30% too narrow, by our tests."], "structure": {"cell": {"a": 5.593, "b": 7.524, "c": 7.819}, "sites": [["Be", "4a", 0.114, 0.2383, 0.2323], ["H", "4a", 0.1325, 0.5918, 0.5588], ["H", "4a", 0.2269, 0.5381, 0.1845], ["Se", "4a", 0.2077, 0.0842, 0.5764], ["O", "4a", 0.091, 0.0874, 0.0836], ["O", "4a", 0.1614, 0.767, 0.2117], ["O", "4a", 0.21, 0.8302, 0.8841], ["O", "4a", 0.2336, 0.4152, 0.142]], "relaxed_in": "r²SCAN", "starting_structure": "a calculated one from the Materials Project"}, "values": {"host_band_gap_eV": 6.58, "stable_charges": [0, -2], "further_charges_may_be_stable": true, "transition_levels": [{"charges": "0/-2", "above_valence_band_eV": 4.03, "below_conduction_band_eV": 2.55}], "formation_energy_with_fermi_level_at_valence_band_top_eV": {"0": 1.52, "-2": 9.58}, "formation_energy_with_fermi_level_in_mid_gap_eV": 1.52, "growth_for_these_energies": {"favours_the_defect": "most", "chemical_potentials_from_elements_at_0_K_eV": {"O": -1.1}, "in_equilibrium_with": ["O₂ gas at 1000 K and 1 bar"]}, "opposite_growth": {"chemical_potentials_from_elements_at_0_K_eV": {"O": -1.23}, "in_equilibrium_with": ["elemental Se", "solid Be(OH)₂ from the Materials Project"], "adds_to_formation_energy_eV": 0.13}}, "ground_state": {"method": "r²SCAN", "program": "our DFT code", "energy_above_hull_meV_per_atom": 0, "magnetic_order": "none"}, "notes_on_the_results": {"notes": ["Aligned by the mean electrostatic potential, HSE06's valence-band top lies 0.70 eV below r²SCAN's, and its conduction-band bottom 0.45 eV above r²SCAN's, whose gap is 5.43 eV with the supercell's settings. Unless it is said below, a deep level stays put while those edges move, so its depth changes by that edge's shift.", "The level (0/−2) takes more than one electron at once (negative U), and there the charge −1 lies 0.18 eV higher with its hole self-trapped (and its self-interaction taken out).", "At a charge of −2, it has 2 H at 1.46 Å and 1 Se at 1.69 Å, and one O atom has moved 1.1 Å away from it. At a charge of 0, it has 1 Se at 1.60 Å.", "From its element at 0 K, whatever else that would form, it costs 1.10 eV less.", "The following capture's numbers are only for information, and aren't settled, since one of its two states is never stable. At a charge of −1 the defect can capture an electron from the conduction-band bottom, which frees 2.72 eV. The atoms then move, by 4.3 amu^½ Å in mass-weighted distance, and give 2.07 eV to phonons, so the emission peaks at 0.65 eV. Of that relaxation, 0.42 eV is the correction for the cell's size, mostly for the ions' polarisation beyond it. The motion and its forces are only those within the cell. By the forces that set off that motion, the phonons' mean energy is 108 meV, and so the Huang–Rhys factor is 19. That makes the band 1.11 eV wide at half its height in the cold, and 1.13 eV at 300 K. The two states' parabolas cross 0.05 eV up, which is the classical barrier to capture without light. Any error in HSE06's gap passes into these energies. This capture is at the level (−1/−2), 3.85 eV above the valence-band top and 2.72 eV below the conduction-band bottom. That isn't among the levels above, since the state at a charge of −1 misses being stable by 0.18 eV where it comes nearest. In that state the hole traps itself. It is shared by two O, which close from 4.05 to 3.54 Å and hold 34% and 25% of its orbital. A bond breaks between one H and one O, which part from 1.05 to 1.71 Å.", "No run was made at a positive charge, since the search stops where PBEsol shows no level of the defect's own for more holes, so such a state isn't ruled out.", "With the Fermi level at the valence-band top, the formation energy is 5.73 eV at a charge of −1. By these runs that charge is never stable.", "H₂ and O₂ are taken as no richer than at 1000 K and 1 bar, and all else is at 0 K. With the Fermi level less than 1.79 eV below the conduction-band bottom its energy is below zero, so it would form until it had pushed the Fermi level back."], "on_the_method": {"known_error": "This sort of defect wasn't checked systematically, but donors' levels deeper than 0.1 eV were 0.4 eV from measured ones on average, and anion vacancies' 0.6 eV; formation energies were 0.5 eV off for Schottky and Frenkel pairs, nearly all in halides, and a like calculation of neutral oxygen vacancies was 0.8 eV off."}}, "run_times": {"this_property": ["Our DFT code, r²SCAN single point (32 atoms, 36 k-points): 30 s on 4 vCPUs (Intel Xeon).", "Our DFT code, HSE06 single point with band energies (32 atoms, 16 k-points, bands at 1 k-point): 62 s on 16 vCPUs (AMD EPYC).", "Our DFT code, r²SCAN single point with band energies (32 atoms, 54 k-points, bands at 4 k-points): 25 s on 4 vCPUs (AMD EPYC).", "Our DFT code, r²SCAN DFPT Γ-point phonons, permittivity and Born charges with their ground state (32 atoms, 36 k-points, further k-points of its own for the field's response): 80 s on 16 vCPUs (AMD EPYC).", "pydefect, finite-size charge corrections, 11 runs: 3 to 7 s each on 4 vCPUs (AMD EPYC), summing to 42 s.", "Its runs, timed or not, include those on the perfect crystal, and any on an element, but not those behind its hull of competing phases."]}}